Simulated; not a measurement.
{"formula": "Fr2Pb3I8", "space_group": "C2/m", "property": "relaxed structure and formation energy", "method": {"name": "r²SCAN+rVV10", "program": "dft", "known_error": "On compounds with a large volume per atom in our tests, it missed measured formation enthalpies by 0.06 eV per atom and volumes by 1.7% on average."}, "notes": ["The values with spin–orbit coupling rest on a further run, with no atom moved. All the others leave it out. In our tests on four compounds of Pb, formation energies lay 0.12 eV per atom below measured enthalpies on average without the coupling, and 0.03 below with it.", "The hull is built from a list of measured and predicted phases of these elements, in the same method. Most of those were relaxed by a learned potential and then loosely by DFT, which in a few left the potential's cell as it was.", "A label such as Pb1 counts that element's sites, in the structure's order.", "The formation energy is relative to bcc Fr (a calculated form, as the solid has never been made), fcc Pb and solid I₂.", "Our list of phases has no other structure of this formula, so none was compared.", "Nearly all the compounds of Fr from which the hull is built are copies of like elements' compounds, so a missing competing phase is likelier than usual.", "Francium has no stable isotope, so this crystal is radioactive.", "Without spin–orbit coupling, the gap in r²SCAN+rVV10 of a halide of Tl or Pb is typically about 10% too narrow.", "With spin–orbit coupling a gap in r²SCAN+rVV10 is usually too narrow, so it needn't be nearer the real one than the gap without."], "values": {"formation_energy_eV_per_atom": -1.011, "energy_above_hull_meV_per_atom": 59, "band_gap_eV": 3.12, "gap_is_direct": true, "least_direct_gap_eV": 3.12, "density_g_per_cm3": 5.09, "volume_Å3_per_atom": 52.23, "magnetic_order": "none", "formation_energy_with_spin_orbit_eV_per_atom": -0.946, "band_gap_with_spin_orbit_eV": 2.38, "least_direct_gap_with_spin_orbit_eV": 2.38, "dimensions_of_bonding": 3, "is_polar": false, "nearest_neighbours_Å": {"Pb–I": 3.15, "Fr–I": 3.82}, "neighbours": {"Fr": "6 I at 3.82 to 3.89 Å [FrI₆ trigonal prism]", "Pb1": "6 I (4 at 3.21 and 2 at 3.25 Å) [PbI₆ octahedron]", "Pb2": "6 I (2 at 3.15, 2 at 3.22 and 2 at 3.36 Å) [PbI₆ octahedron, angles 86 to 96°]", "I1": "3 Pb (1 at 3.25 and 2 at 3.36 Å) and 1 Fr at 3.87 Å", "I2": "2 Pb at 3.15 Å (91° apart) and 1 Fr at 3.82 Å", "I3": "2 Pb at 3.21 and 3.22 Å (95° apart) and 2 Fr at 3.83 and 3.89 Å"}, "lowest_mixture_of_other_formulas": [{"formula": "FrPbI3", "space_group": "Pnma", "share_of_atoms": 0.769, "formation_energy_eV_per_atom": -1.171, "structure_is_by_analogy": true}, {"formula": "PbI2", "space_group": "P6_3mc", "share_of_atoms": 0.231, "formation_energy_eV_per_atom": -0.732, "structure_is_from": "the Materials Project"}], "energy_above_that_mixture_meV_per_atom": 59}, "structure": {"cell": {"a": 18.739, "b": 9.204, "c": 8.211, "beta": 106.46}, "sites": [["Fr", "4i", 0.2555, 0, 0.8246], ["Pb", "2a", 0, 0, 0], ["Pb", "4h", 0, 0.2563, 0.5], ["I", "4i", 0.1053, 0, 0.3895], ["I", "4i", 0.3898, 0, 0.5501], ["I", "8j", 0.0981, 0.2479, 0.892]], "relaxed_in": "r²SCAN+rVV10", "before_relaxation": {"source": "a guess, made by putting other elements into another crystal's structure, with its cell estimated from like compounds, by learned potentials and a fit to DFT's volumes", "space_group": "C2/m", "cell": {"a": 18.633, "b": 9.621, "c": 8.392, "beta": 107.81}, "sites": [["Fr", "4i", 0.264, 0, 0.828], ["Pb", "2a", 0, 0, 0], ["Pb", "4h", 0, 0.2575, 0.5], ["I", "4i", 0.1027, 0, 0.3977], ["I", "4i", 0.3895, 0, 0.5447], ["I", "8j", 0.1033, 0.2337, 0.8923]]}}, "notes_on_the_results": {"notes": ["DFT reaches this structure both by itself and after a learned potential has taken the relaxation's first steps. No distortion of lower symmetry was looked for, except any that an order of spins or orbitals brings, so the crystal may be unstable against one.", "Through its 6 I, each Pb shares edges with 4 Pb. That count leaves out Fr.", "The relaxed crystal is itself among the listed phases, one built by analogy with a form of Cs₂Pb₃I₈.", "No moments survive from a start with parallel spins.", "The band gap is direct, at the zone-boundary point k = (1, 0, 0). The valence bands are as high at a point near k = (0, 0.5, 0), to within 0.01 eV. Here k is in the reciprocal axes of the conventional cell."]}, "run_times": {"relaxation_and_ground_state": ["The learned potential PET-MAD, first guess at the structure, which DFT may not use (13 atoms): 14 s on 4 vCPUs (AMD EPYC).", "r²SCAN+rVV10 single point, 3 runs (13 atoms): from 80 s (12 k-points) to 4.0 min (16 k-points, spin-polarised) on 4 vCPUs (Intel Xeon), summing to 9.2 min.", "r²SCAN+rVV10 relaxation, 3 runs (13 atoms): from 94 s (8 k-points, 5 steps) to 6.1 min (16 k-points, 14 steps) on 16 vCPUs (Intel Xeon), summing to 9.3 min.", "r²SCAN+rVV10 single point with band energies, 2 runs (13 atoms, 16 k-points): 35 s (bands at 22 k-points) and 66 s (bands at 56 k-points) on 16 vCPUs (Intel Xeon).", "r²SCAN+rVV10+SOC single point with band energies, 2 runs (13 atoms, 12 k-points): 4.3 min (bands at 10 k-points) and 51 min (with a search for the band edges over many further k-points) on 16 vCPUs (Intel Xeon).", "Together these used 18 vCPU-hours."]}}